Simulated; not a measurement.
{"formula": "Ni2HfSn", "space_group": "Fm-3m", "property": "relaxed structure and ground state", "method": {"name": "optB88-vdW", "program": "VASP 6.6.1", "in_general": "The crystal is relaxed with density functional theory in VASP, a plane-wave PAW code, using optB88-vdW, a nonlocal van der Waals functional, with spin. DFT starts from a learned potential's guess (PET-MAD or PET-OMat) where that lies near the starting structure, and from the starting structure too where the guess goes far. A few collinear magnetic orders are tried wherever a moment survives, and the relaxation keeps the starting symmetry unless such an order lowers it. All this is at 0 K, for perfectly ordered crystals, without zero-point energy, spin–orbit coupling or a Hubbard U. VASP gives the energies, forces and stresses, and our own optimiser moves the atoms and the cell, with the stress corrected for the finite cutoff."}, "values": {"volume_Å3_per_atom": 15.41, "density_g_per_cm3": 11.17, "formation_energy_eV_per_atom": -0.48, "band_gap_eV": 0.0, "magnetic_order": "none"}, "structure": {"cell": {"a": 6.271}, "sites": [["Ni", "8c", 0.25, 0.25, 0.25], ["Hf", "4a", 0, 0, 0], ["Sn", "4b", 0.5, 0.5, 0.5]], "relaxed_in": "optB88-vdW", "starting_structure": "a measured one from the Crystallography Open Database", "before_relaxation": {"space_group": "Fm-3m", "cell": {"a": 6.24}, "sites": [["Ni", "8c", 0.25, 0.25, 0.25], ["Hf", "4a", 0, 0, 0], ["Sn", "4b", 0.5, 0.5, 0.5]]}}, "measured": ["Measured at an unlisted temperature: a = 6.240 Å (Journal of Magnetism and Magnetic Materials 30, 374, 1983; COD 1523151). The relaxed volume is 1.5% larger."], "notes_on_the_results": {"notes": ["Relaxed Ni₂HfSn: space group Fm-3m, 4 atoms in the primitive cell, 15.41 Å³ per atom, 11.17 g/cm³", "Neighbours: Ni has 4 Hf at 2.72 Å, 4 Sn at 2.72 Å and 6 Ni at 3.14 Å. Hf has 8 Ni at 2.72 Å and 6 Sn at 3.14 Å. Sn has 8 Ni at 2.72 Å and 6 Hf at 3.14 Å.", "Formation energy: −0.480 eV per atom, from ferromagnetic fcc Ni (space group Fm-3m), hcp Hf (space group P6_3/mmc) and grey Sn (space group Fd-3m).", "Magnetism: no moments. No lower state came from starting with parallel spins.", "Band gap (optB88-vdW): none, so it is a metal. The density of states at the Fermi level, averaged over about 0.1 eV, is 0.51 per eV per atom."]}, "run_times": {"this_calculation": ["VASP, optB88-vdW single point, 4 runs (4 atoms, light settings): from 37 s (7×7×7 k-mesh) to 46 s (7×7×7 k-mesh, spin-polarised) on 16 vCPUs (Intel Xeon), summing to 2.8 min.", "The learned potential PET-OMat, finite-difference Hessian to precondition DFT's relaxation, 2 runs (4 atoms): 8 to 9 s each on 4 vCPUs (AMD EPYC).", "VASP, optB88-vdW relaxation, 2 runs (4 atoms): 85 s (7×7×7 k-mesh, 3 steps) and 4.0 min (12×12×12 k-mesh, 6 steps) on 16 vCPUs.", "VASP, optB88-vdW single point with band energies (4 atoms, 9×9×9 k-mesh, bands at 72 k-points): 42 s on 16 vCPUs (AMD EPYC).", "Together these used 2.4 vCPU-hours."]}}